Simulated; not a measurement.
{"material": "amorphous SiO₂/largely crystalline HfO₂ with an oxide layer of 75% V and 25% Sr", "family": "dipole layers between amorphous silica and largely crystalline hafnia", "design": {"dopant": "V", "codopant": "Sr", "share": 25}, "added_cations_1e14_per_cm2": {"Sr": 1.81, "V": 5.44}, "method": "Learned potentials made this structure. NEP89 quenched the two films, and PET-MAD relaxed them, and then, with every mass set to 25 u, melted the middle of the stack at 5000 K, held it at 3200 K for 4.5 ps, cooled it to 1400 K in 9 ps and then to 100 K, and relaxed it. r²SCAN at 500 eV (PAW, Γ point, dipole correction) then relaxed it for up to 12 steps, towards 0.12 eV/Å. Atoms tagged 0 stayed where the potentials put them, and those tagged 2 moved as one body. The undoped stacks' and crystalline oxides' values were calculated beforehand in the DFT code, with the same PAW files. A threshold shift is the vacuum step of a blank, which is the same stack with a layer of HfO₂, less this stack's.", "check_against_measurements": "This method missed its check: for six elements, differences between mean shifts were 0.32 V off, where 0.25 was allowed and predicting no change gives 0.44. That supports a large change's direction, and not its size. The other quantities are unchecked. Measured with Sr alone, in other stacks: the most negative of five caps of unknown dose (Kirsch et al., Applied Physics Letters, 2008), whose shifts were 0.25 to 0.6 V in size (Sivasubramani et al., VLSI Symposium 2007). No measured shift was compared for V.", "limits": "There is no silicon channel, gate metal or fixed charge, and the layer was put at the interface by hand. The potentials have no explicit long-range electrostatics. PET-MAD's energies favour large dipoles more than r²SCAN's do, so it probably exaggerates differences between layers. The slab's free faces can set its gap. The melt's height is fixed by an assumed volume for each oxide, which the added thickness mostly repeats.", "note": "This is one small glass. Its step scatters from glass to glass by 0.6 to 1.2 V, depending on the layer, so only the mean of many is a prediction. A state's shares are as the DFT code divides it among the atoms, and another division would give other shares.", "zero_of_the_shifts": "The blank only adds HfO₂ to HfO₂, which should shift nothing, yet its vacuum step lies 0.26 ± 0.05 V from that of the stack with no layer, for an unknown cause. So the zero of these shifts is unsure by about that much, and those from the blank were mostly more negative than the measured ones.", "threshold_shift_of_all_cells_V": {"mean": -0.378, "standard_error": 0.071, "cells": 126, "mean_from_the_stack_with_no_layer": -0.111}, "r2SCAN": {"vacuum_step_hafnia_less_silica_eV": -1.958, "slab_gap_eV": 1.992, "highest_filled_state_shares": {"Si": 0.0, "O": 0.93, "Hf": 0.06, "V": 0.01, "Sr": 0.0}, "lowest_empty_state_shares": {"Si": 0.01, "O": 0.27, "Hf": 0.01, "V": 0.71, "Sr": 0.0}, "threshold_shift_V": -0.444, "largest_force_left_eV_per_angstrom": 0.06, "dopants": {"Sr": {"effective_coordination_number": 5.37, "oxygen_bond_angstrom": 2.599, "share_of_its_oxygens_on_Si": 0.54, "share_of_its_oxygens_on_Hf": 0.31}, "V": {"effective_coordination_number": 3.72, "oxygen_bond_angstrom": 1.717, "share_of_its_oxygens_on_Si": 0.42, "share_of_its_oxygens_on_Hf": 0.38}}, "Si_O_Si_bridges": 40, "oxygens_on_one_Si": 16, "O_O_bonds": 0}, "structure_from_the_learned_potentials": {"cell_angstrom": [10.5, 10.5, 29.0], "elements": "Si O O O O O Si Si Si O O Si O O O O Si O Si O O Si Si O O O Si O O Si O O Si Si O Si O Si O O Si Si Si O O O O O Si O O O O O O O O O Si O O O Si O Si O Si O O O Si O Hf Hf Hf O O O O O O O O O O O O Hf Hf Hf O O Hf Hf Hf O Hf Hf O Hf Hf O O O O O Hf O O O Hf Hf O Hf O O O Hf O Hf O O O O O O O O Hf O O O O O O Hf Hf Hf O Hf O O O O O O O O O V O O Sr O O O O V V O O V O V V O O O Sr", "tags": "1110001011101001010110000001010001111000110010010101001010110110100101012222112221122111111211222121212111221111211122122111122222122121222111221111111111111111111111111", "positions_angstrom": [[7.812, 6.366, 17.223], [9.01, 4.962, 9.554], [4.654, 9.931, 9.822], [1.648, 9.165, 5.392], [3.771, 7.743, 5.015], [7.476, 1.032, 5.655], [3.08, 2.5, 12.103], [8.667, 5.42, 8.069], [9.2, 5.779, 10.906], [1.867, 1.415, 11.94], [6.203, 3.895, 10.705], [5.131, 8.196, 5.802], [0.078, 2.986, 10.946], [7.151, 5.95, 7.949], [3.136, 3.356, 6.958], [8.889, 7.331, 10.587], [9.757, 3.975, 6.046], [8.932, 9.208, 12.191], [4.71, 3.02, 6.93], [4.167, 2.251, 10.925], [1.698, 4.281, 9.212], [0.182, 9.459, 6.008], [2.316, 7.725, 5.711], [6.136, 0.165, 7.678], [9.752, 8.157, 5.671], [8.655, 4.036, 7.235], [6.038, 0.501, 6.118], [2.111, 9.302, 10.882], [9.465, 2.635, 5.241], [1.138, 4.202, 10.758], [4.958, 1.707, 5.992], [1.26, 6.576, 5.292], [10.224, 6.617, 5.856], [3.595, 8.933, 10.558], [6.813, 3.4, 13.214], [5.476, 2.587, 10.044], [9.898, 0.977, 12.654], [5.891, 5.716, 6.96], [1.317, 1.88, 8.259], [0.708, 3.971, 6.763], [6.134, 10.392, 9.303], [6.653, 4.581, 12.108], [0.189, 0.71, 8.418], [9.818, 6.382, 7.428], [7.987, 9.363, 14.766], [0.458, 9.828, 7.584], [9.933, 0.17, 5.293], [6.468, 1.307, 10.031], [9.016, 1.282, 6.009], [3.802, 2.44, 13.555], [6.062, 6.858, 5.786], [10.487, 0.543, 10.025], [9.345, 1.273, 7.63], [4.539, 5.926, 7.851], [3.659, 7.536, 9.696], [2.402, 7.455, 7.321], [3.04, 6.637, 13.486], [9.585, 5.311, 5.118], [0.307, 1.414, 11.398], [2.393, 3.966, 11.753], [4.741, 8.423, 7.372], [6.7, 7.855, 12.052], [2.602, 5.636, 14.636], [5.104, 2.772, 8.474], [7.904, 8.514, 11.148], [5.697, 9.625, 5.295], [1.774, 3.389, 7.828], [0.303, 5.576, 11.27], [5.662, 4.224, 6.36], [8.143, 5.247, 11.999], [3.788, 7.325, 8.128], [7.258, 9.335, 9.894], [4.41, 4.565, 23.546], [7.91, 9.817, 23.564], [6.16, 1.9, 22.449], [7.91, 0.785, 22.171], [2.592, 7.272, 20.336], [2.111, 10.0, 16.775], [6.162, 8.523, 23.933], [4.411, 3.312, 21.961], [7.914, 8.566, 21.978], [8.355, 3.967, 15.475], [7.794, 7.964, 17.783], [6.158, 5.712, 23.978], [6.157, 0.466, 23.985], [10.053, 0.446, 16.768], [5.8, 1.936, 20.069], [4.476, 3.853, 19.777], [4.494, 0.36, 20.063], [3.812, 3.125, 15.437], [6.222, 7.204, 20.387], [4.41, 0.784, 22.164], [6.618, 8.759, 16.121], [0.812, 3.784, 19.883], [4.41, 9.819, 23.561], [0.91, 0.786, 22.164], [0.91, 4.566, 23.551], [8.002, 3.946, 19.844], [4.412, 8.564, 21.977], [6.066, 1.788, 17.708], [7.908, 4.564, 23.549], [2.534, 2.076, 16.419], [2.66, 0.469, 23.982], [8.482, 1.544, 14.698], [1.22, 6.323, 15.288], [7.934, 2.452, 18.308], [2.662, 7.154, 22.458], [9.656, 3.273, 23.924], [0.708, 5.121, 17.784], [5.822, 9.475, 19.715], [4.469, 7.852, 19.614], [1.055, 8.54, 19.839], [9.663, 8.525, 23.934], [7.792, 8.468, 19.828], [9.696, 7.756, 20.258], [3.031, 9.536, 19.526], [7.911, 6.04, 22.166], [9.659, 1.903, 22.453], [8.358, 10.273, 19.49], [9.662, 7.156, 22.459], [2.662, 5.713, 23.979], [4.891, 8.129, 17.483], [0.683, 10.41, 19.163], [6.203, 4.539, 20.349], [2.849, 1.8, 20.178], [2.661, 3.273, 23.916], [0.905, 3.312, 21.967], [9.661, 0.468, 23.985], [2.66, 1.902, 22.447], [7.91, 3.313, 21.964], [6.527, 6.508, 16.256], [9.66, 5.713, 23.979], [0.912, 6.037, 22.165], [2.611, 4.522, 19.978], [0.91, 8.563, 21.977], [9.497, 1.104, 18.737], [0.91, 9.82, 23.56], [6.161, 7.155, 22.457], [6.159, 3.271, 23.918], [2.265, 1.03, 18.203], [2.112, 4.088, 14.623], [5.906, 2.53, 15.721], [4.411, 6.038, 22.16], [2.66, 8.525, 23.931], [3.964, 5.299, 15.62], [4.234, 8.512, 12.041], [4.6, 5.899, 18.666], [0.428, 9.026, 14.974], [9.652, 2.262, 20.369], [4.329, 6.482, 17.09], [6.535, 0.04, 16.87], [4.302, 0.808, 18.124], [0.187, 2.798, 15.703], [9.291, 6.387, 16.442], [0.716, 2.444, 18.305], [5.438, 8.11, 14.438], [9.735, 4.877, 20.164], [8.397, 10.492, 13.437], [0.537, 9.525, 16.519], [2.742, 6.842, 17.223], [5.559, 5.654, 12.669], [0.475, 6.437, 16.864], [4.71, 3.334, 17.834], [7.41, 2.858, 14.762], [5.227, 7.426, 12.923], [0.47, 8.06, 17.74], [7.01, 0.38, 12.809], [7.811, 5.265, 18.331], [1.074, 8.141, 12.597]]}, "structure_after_r2SCAN": {"cell_angstrom": [10.5, 10.5, 29.0], "elements": "Si O O O O O Si Si Si O O Si O O O O Si O Si O O Si Si O O O Si O O Si O O Si Si O Si O Si O O Si Si Si O O O O O Si O O O O O O O O O Si O O O Si O Si O Si O O O Si O Hf Hf Hf O O O O O O O O O O O O Hf Hf Hf O O Hf Hf Hf O Hf Hf O Hf Hf O O O O O Hf O O O Hf Hf O Hf O O O Hf O Hf O O O O O O O O Hf O O O O O O Hf Hf Hf O Hf O O O O O O O O O V O O Sr O O O O V V O O V O V V O O O Sr", "tags": "1110001011101001010110000001010001111000110010010101001010110110100101012222112221122111111211222121212111221111211122122111122222122121222111221111111111111111111111111", "positions_angstrom": [[7.881, 6.52, 16.804], [9.055, 4.959, 9.538], [4.656, 10.048, 9.749], [1.648, 9.165, 5.392], [3.771, 7.743, 5.015], [7.476, 1.032, 5.655], [3.192, 2.573, 12.028], [8.667, 5.42, 8.069], [9.25, 5.813, 10.862], [1.961, 1.496, 11.9], [6.288, 4.007, 10.531], [5.131, 8.196, 5.802], [0.145, 3.04, 10.955], [7.151, 5.95, 7.949], [3.136, 3.356, 6.958], [8.938, 7.358, 10.515], [9.757, 3.975, 6.046], [8.994, 9.303, 12.001], [4.71, 3.02, 6.93], [4.281, 2.299, 10.882], [1.716, 4.323, 9.173], [0.182, 9.459, 6.008], [2.316, 7.725, 5.711], [6.136, 0.165, 7.678], [9.752, 8.157, 5.671], [8.655, 4.036, 7.235], [6.038, 0.501, 6.118], [2.129, 9.404, 10.787], [9.465, 2.635, 5.241], [1.198, 4.256, 10.719], [4.958, 1.707, 5.992], [1.26, 6.576, 5.292], [10.224, 6.617, 5.856], [3.616, 9.042, 10.479], [6.816, 3.389, 12.959], [5.578, 2.635, 9.998], [10.036, 1.054, 12.657], [5.891, 5.716, 6.96], [1.317, 1.88, 8.259], [0.708, 3.971, 6.763], [6.163, 10.443, 9.283], [6.688, 4.669, 11.96], [0.189, 0.71, 8.418], [9.818, 6.382, 7.428], [8.009, 9.421, 14.516], [0.458, 9.828, 7.584], [9.933, 0.17, 5.293], [6.57, 1.355, 9.987], [9.016, 1.282, 6.009], [3.923, 2.519, 13.457], [6.062, 6.858, 5.786], [10.506, 0.578, 10.029], [9.345, 1.273, 7.63], [4.539, 5.926, 7.851], [3.69, 7.602, 9.689], [2.402, 7.455, 7.321], [3.222, 6.731, 13.114], [9.585, 5.311, 5.118], [0.405, 1.462, 11.356], [2.491, 4.029, 11.658], [4.741, 8.423, 7.372], [6.741, 7.882, 11.983], [2.694, 5.776, 14.284], [5.104, 2.772, 8.474], [7.911, 8.527, 11.061], [5.697, 9.625, 5.295], [1.774, 3.389, 7.828], [0.354, 5.618, 11.235], [5.662, 4.224, 6.36], [8.197, 5.303, 11.962], [3.788, 7.325, 8.128], [7.261, 9.338, 9.811], [4.422, 4.762, 23.132], [7.922, 10.015, 23.15], [6.172, 2.098, 22.035], [7.922, 0.983, 21.758], [2.601, 7.451, 19.927], [2.145, 10.134, 16.391], [6.174, 8.72, 23.519], [4.423, 3.509, 21.547], [7.926, 8.764, 21.564], [8.523, 4.067, 15.047], [7.865, 8.101, 17.409], [6.17, 5.91, 23.564], [6.169, 0.664, 23.571], [10.108, 0.641, 16.358], [5.791, 2.107, 19.657], [4.442, 4.015, 19.383], [4.485, 0.511, 19.682], [3.844, 3.306, 15.294], [6.242, 7.384, 19.97], [4.422, 0.982, 21.75], [6.607, 8.908, 15.858], [0.821, 3.978, 19.48], [4.422, 10.016, 23.147], [0.922, 0.983, 21.75], [0.922, 4.764, 23.137], [8.028, 4.128, 19.427], [4.424, 8.762, 21.563], [6.079, 1.925, 17.396], [7.92, 4.762, 23.135], [2.474, 2.175, 16.02], [2.672, 0.666, 23.568], [8.414, 1.578, 14.475], [1.306, 6.536, 14.802], [7.94, 2.624, 17.921], [2.674, 7.352, 22.044], [9.668, 3.47, 23.51], [0.793, 5.38, 17.352], [5.865, 9.682, 19.377], [4.488, 8.027, 19.247], [1.064, 8.703, 19.426], [9.675, 8.723, 23.52], [7.821, 8.678, 19.429], [9.708, 7.946, 19.875], [3.034, 9.709, 19.171], [7.923, 6.238, 21.752], [9.671, 2.101, 22.039], [8.418, 10.46, 19.044], [9.674, 7.353, 22.045], [2.674, 5.911, 23.565], [4.985, 8.34, 17.193], [0.698, 10.559, 18.702], [6.204, 4.706, 19.862], [2.874, 2.003, 19.785], [2.673, 3.471, 23.502], [0.917, 3.51, 21.553], [9.673, 0.666, 23.572], [2.672, 2.099, 22.033], [7.922, 3.51, 21.55], [6.556, 6.659, 15.899], [9.672, 5.911, 23.565], [0.924, 6.235, 21.751], [2.611, 4.73, 19.617], [0.922, 8.761, 21.563], [9.531, 1.331, 18.297], [0.922, 10.017, 23.146], [6.173, 7.353, 22.043], [6.171, 3.468, 23.504], [2.272, 1.212, 17.798], [2.195, 4.241, 14.34], [5.971, 2.763, 15.494], [4.423, 6.235, 21.746], [2.672, 8.723, 23.517], [4.026, 5.492, 15.303], [4.328, 8.708, 11.939], [4.537, 6.071, 18.258], [0.404, 9.148, 14.663], [9.663, 2.454, 19.959], [4.367, 6.713, 16.702], [6.589, 0.214, 16.559], [4.308, 0.942, 17.742], [0.273, 2.626, 14.839], [9.326, 6.571, 15.964], [0.748, 2.634, 17.938], [5.333, 8.202, 14.291], [9.756, 5.077, 19.768], [8.406, 10.55, 13.238], [0.559, 9.687, 16.193], [2.808, 7.185, 16.723], [5.588, 5.7, 12.537], [0.507, 6.634, 16.387], [4.577, 3.455, 17.432], [7.456, 2.97, 14.51], [5.161, 7.485, 12.788], [0.473, 8.193, 17.358], [7.034, 0.426, 12.568], [7.913, 5.392, 17.876], [0.972, 8.21, 12.394]]}, "run_times": ["melt and quench of 2 cells with the learned potential PET-MAD, 64 runs (169 atoms): 2,301 to 7,429 s each on 4 vCPUs (AMD EPYC, Intel Xeon).", "r²SCAN relaxation, 128 runs (169 atoms): 111 to 795 s each on 16 vCPUs (AMD EPYC, Intel Xeon).", "HSE06 single point, 4 runs (169 atoms): 723 to 1,147 s each on 16 vCPUs (AMD EPYC, Intel Xeon)."]}